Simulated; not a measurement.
{"formula": "TlHgAsS3", "space_group": "Cmce", "property": "phonon spectrum", "method": {"name": "harmonic phonons by finite displacements in r²SCAN+rVV10", "program": "The DFT code for the forces and phonopy 4.13 for the interpolation, with our own scripts for the force constants and sums", "known_error": "In our tests of r²SCAN on insulators without moments, the highest optical frequency at Γ, without any longitudinal shift, was typically 1.3% from the measured one (91 crystals) and the entropy at 298 K 1.2% (62), with nine in ten within about 6 and 4%, but one soft polar mode was 30% too low."}, "notes": ["The force constants are from frozen waves at 6 distinct wavevectors, on a superlattice that is at least 12 Å across.", "The LO–TO splitting is from Born charges and ε∞ found by perturbation theory with r²SCAN.", "The sums over the modes are given whether or not the crystal survives to each temperature, and leave out anharmonicity and thermal expansion.", "An instability between the calculated wavevectors could be missed, as could a weak one to a uniform strain.", "The Debye temperature is that of a Debye spectrum with the same mean frequency, and can lie far from the usual one, which rests on the sound waves.", "The dispersion's lines are in the reciprocal axes of the conventional cell, and run from Γ up to the wave that doubles the primitive cell. A point with * is interpolated, which is least sure for the lowest branches, and can make a real mode imaginary. At ζ = 0 the longitudinal modes have their shift for that direction.", "Wavevectors q are in the reciprocal axes of the conventional cell.", "The vibrations are calculated without spin–orbit coupling, which can shift them with such heavy atoms.", "The remaining notes are on the crystal's structure and ground state.", "The gap in r²SCAN+rVV10 is typically 20 to 30% too narrow, by our tests."], "caution": "The crystal's structure or ground state is in some doubt; see the notes after the results.", "values": {"has_imaginary_modes": false, "highest_frequency_cm-1": 383, "optical_frequencies_at_gamma_cm-1": [19, 22, 25, 26, 26, 27, 27, 28, 28, 33, 33, 33, 41, 43, 43, 45, 46, 46, 50, 57, 59, 75, 75, 76, 76, 77, 78, 83, 83, 95, 101, 110, 113, 118, 119, 122, 124, 175, 179, 189, 190, 196, 197, 201, 202, 202, 209, 227, 227, 258, 259, 261, 264, 266, 270, 272, 285, 305, 308, 310, 312, 317, 318, 333, 338, 372, 376, 377, 383], "frequencies_at_zone_boundary_cm-1": {"q = (0, 0, 1/2)": [13, 13, 15, 15, 25, 25, 25, 25, 26, 26, 28, 28, 30, 30, 34, 34, 43, 43, 46, 46, 53, 53, 58, 58, 76, 76, 76, 76, 80, 80, 83, 83, 98, 98, 112, 112, 118, 118, 123, 123, 177, 177, 190, 190, 196, 196, 202, 202, 208, 208, 227, 227, 258, 258, 263, 263, 268, 268, 284, 284, 306, 306, 312, 312, 317, 317, 336, 336, 377, 377, 383, 383], "q = (1/2, 1/2, 0)": [24, 24, 27, 27, 28, 28, 31, 31, 32, 32, 34, 34, 35, 35, 40, 40, 44, 44, 46, 46, 55, 55, 61, 61, 76, 76, 80, 80, 84, 84, 86, 86, 120, 120, 121, 121, 133, 133, 134, 134, 181, 181, 184, 184, 188, 188, 194, 194, 214, 214, 218, 218, 259, 259, 264, 264, 269, 269, 274, 274, 308, 308, 312, 312, 332, 332, 336, 336, 374, 374, 379, 379], "q = (1/2, 1/2, 1/2)": [24, 24, 26, 26, 28, 28, 30, 30, 32, 32, 34, 34, 36, 36, 38, 38, 45, 45, 46, 46, 57, 57, 59, 59, 77, 77, 80, 80, 84, 84, 86, 86, 120, 120, 122, 122, 134, 134, 134, 134, 182, 182, 183, 183, 188, 188, 194, 194, 214, 214, 218, 218, 259, 259, 264, 264, 269, 269, 274, 274, 308, 308, 312, 312, 333, 333, 334, 334, 374, 374, 379, 379], "q = (1, 0, 0)": [26, 28, 30, 30, 31, 32, 33, 33, 34, 36, 37, 38, 39, 40, 42, 44, 46, 46, 49, 50, 52, 56, 60, 65, 77, 84, 86, 86, 92, 93, 103, 105, 128, 129, 134, 135, 138, 140, 150, 153, 164, 167, 186, 190, 195, 195, 196, 201, 202, 202, 202, 202, 258, 262, 264, 264, 267, 272, 273, 275, 310, 311, 313, 314, 330, 333, 335, 336, 374, 375, 378, 380], "q = (1, 0, 1/2)": [27, 27, 30, 30, 31, 31, 33, 33, 35, 35, 38, 38, 39, 39, 43, 43, 46, 46, 49, 49, 54, 54, 62, 62, 81, 81, 86, 86, 92, 92, 104, 104, 129, 129, 135, 135, 139, 139, 152, 152, 166, 166, 188, 188, 195, 195, 199, 199, 201, 201, 202, 202, 260, 260, 264, 264, 269, 269, 274, 274, 310, 310, 313, 313, 332, 332, 336, 336, 374, 374, 379, 379]}, "dispersion_cm-1": {"(ζ, 0, 0)": {"ζ = 0": [0, 0, 0, 19, 22, 25, 26, 27, 27, 27, 28, 28, 33, 33, 33, 41, 43, 44, 45, 46, 47, 50, 57, 59, 75, 76, 76, 77, 78, 83, 83, 95, 97, 101, 110, 113, 118, 119, 122, 132, 175, 179, 189, 190, 196, 197, 201, 202, 209, 219, 227, 227, 258, 259, 261, 264, 266, 270, 272, 285, 305, 308, 310, 317, 318, 333, 338, 338, 372, 376, 377, 383], "ζ = 1/2*": [20, 21, 25, 25, 28, 28, 30, 30, 32, 33, 36, 36, 36, 42, 42, 42, 42, 43, 44, 45, 47, 50, 59, 62, 76, 78, 80, 81, 83, 89, 92, 95, 112, 113, 115, 119, 131, 133, 133, 144, 178, 181, 183, 184, 189, 190, 197, 197, 207, 214, 218, 219, 257, 262, 264, 266, 267, 271, 271, 276, 308, 310, 312, 316, 327, 334, 334, 336, 373, 375, 377, 380], "ζ = 1": [26, 28, 30, 30, 31, 32, 33, 33, 34, 36, 37, 38, 39, 40, 42, 44, 46, 46, 49, 50, 52, 56, 60, 65, 77, 84, 86, 86, 92, 93, 103, 105, 128, 129, 134, 135, 138, 140, 150, 153, 164, 167, 186, 190, 195, 195, 196, 201, 202, 202, 202, 202, 258, 262, 264, 264, 267, 272, 273, 275, 310, 311, 313, 314, 330, 333, 335, 336, 374, 375, 378, 380]}, "(0, ζ, 0)": {"ζ = 0": [0, 0, 0, 19, 22, 25, 26, 26, 27, 27, 28, 28, 33, 33, 33, 41, 43, 43, 46, 46, 47, 50, 57, 59, 75, 76, 76, 77, 78, 80, 83, 83, 101, 110, 113, 118, 119, 122, 124, 128, 175, 179, 190, 196, 197, 201, 201, 202, 202, 209, 227, 227, 258, 259, 261, 264, 270, 272, 272, 285, 305, 308, 310, 312, 318, 333, 336, 338, 372, 377, 378, 383], "ζ = 1/2*": [21, 24, 24, 25, 27, 29, 30, 31, 32, 33, 34, 35, 35, 38, 39, 40, 42, 43, 46, 49, 52, 53, 59, 61, 74, 79, 79, 81, 85, 88, 91, 93, 117, 126, 127, 129, 129, 131, 134, 137, 178, 179, 182, 185, 196, 201, 201, 202, 203, 203, 212, 215, 259, 262, 263, 263, 269, 271, 275, 277, 308, 310, 311, 314, 329, 333, 336, 336, 374, 375, 380, 380], "ζ = 1": [26, 28, 30, 30, 31, 32, 33, 33, 34, 36, 37, 38, 39, 40, 42, 44, 46, 46, 49, 50, 52, 56, 60, 65, 77, 84, 86, 86, 92, 93, 103, 105, 128, 129, 134, 135, 138, 140, 150, 153, 164, 167, 186, 190, 195, 195, 196, 201, 202, 202, 202, 202, 258, 262, 264, 264, 267, 272, 273, 275, 310, 311, 313, 314, 330, 333, 335, 336, 374, 375, 378, 380]}, "(0, 0, ζ)": {"ζ = 0": [0, 0, 0, 19, 22, 25, 26, 26, 27, 27, 28, 29, 33, 33, 33, 41, 43, 43, 45, 46, 47, 55, 57, 59, 75, 75, 76, 77, 78, 82, 83, 83, 95, 101, 110, 113, 118, 119, 122, 124, 175, 179, 189, 190, 196, 197, 202, 202, 208, 209, 227, 227, 258, 259, 261, 264, 266, 270, 283, 285, 305, 308, 310, 312, 317, 318, 334, 338, 376, 377, 383, 383], "ζ = 1/4*": [7, 8, 13, 17, 21, 25, 26, 26, 27, 28, 28, 29, 32, 33, 34, 35, 43, 43, 46, 46, 50, 54, 58, 58, 75, 75, 76, 78, 78, 82, 82, 83, 96, 100, 111, 113, 118, 119, 122, 124, 176, 179, 189, 190, 196, 197, 202, 202, 208, 209, 227, 227, 258, 259, 262, 264, 267, 269, 284, 285, 305, 308, 311, 312, 317, 318, 334, 337, 376, 377, 383, 383], "ζ = 1/2": [13, 13, 15, 15, 25, 25, 25, 25, 26, 26, 28, 28, 30, 30, 34, 34, 43, 43, 46, 46, 53, 53, 58, 58, 76, 76, 76, 76, 80, 80, 83, 83, 98, 98, 112, 112, 118, 118, 123, 123, 177, 177, 190, 190, 196, 196, 202, 202, 208, 208, 227, 227, 258, 258, 263, 263, 268, 268, 284, 284, 306, 306, 312, 312, 317, 317, 336, 336, 377, 377, 383, 383]}}, "density_of_states": {"bin_width_cm-1": 20, "percent_of_modes": [1, 19, 12, 5, 7, 3, 7, 1, 2, 8, 5, 1, 2, 9, 0, 6, 5, 0, 5, 1]}, "mean_frequency_cm-1": 155, "mean_frequency_by_element_cm-1": {"Tl": 43, "Hg": 57, "As": 171, "S": 219}, "debye_temperature_of_the_mean_frequency_K": 297, "widest_gap_cm-1": 34, "branch_groups": [{"branches": 24, "range_cm-1": [0, 65], "kinetic_energy_percent": {"Tl": 45, "Hg": 41}}, {"branches": 16, "range_cm-1": [72, 153], "kinetic_energy_percent": {"S": 51, "As": 34}}, {"branches": 12, "range_cm-1": [164, 227], "kinetic_energy_percent": {"S": 84, "As": 12}}, {"branches": 8, "range_cm-1": [256, 285], "kinetic_energy_percent": {"S": 92}}, {"branches": 8, "range_cm-1": [305, 338], "kinetic_energy_percent": {"S": 71, "As": 28}}, {"branches": 4, "range_cm-1": [372, 383], "kinetic_energy_percent": {"S": 74, "As": 25}}], "zero_point_energy_meV_per_atom": 28.8, "vibrational_free_energy_meV_per_atom": {"50 K": 27, "100 K": 19, "200 K": -9, "298 K": -47, "600 K": -207, "1000 K": -478}, "vibrational_entropy_J_per_K_mol_atoms": {"50 K": 9.9, "100 K": 19.4, "200 K": 32.8, "298 K": 41.8, "600 K": 58.6, "1000 K": 71.2}, "isochoric_heat_capacity_J_per_K_mol_atoms": {"50 K": 10.9, "100 K": 16.6, "200 K": 21.7, "298 K": 23.3, "600 K": 24.5, "1000 K": 24.8}, "isochoric_specific_heat_at_298_K_J_per_g_K": 0.243, "mean_on_site_force_constant_N_per_m": {"Tl": 28, "Hg": 75, "As": 187, "S": 107}, "rms_displacement_along_one_axis_at_298_K_Å": {"Tl": 0.174, "Hg": 0.175, "As": 0.134, "S": 0.14}, "rms_displacement_along_one_axis_at_0_K_Å": {"Tl": 0.048, "Hg": 0.047, "As": 0.047, "S": 0.058}, "rms_displacement_by_axis_at_298_K_Å": {"Tl": {"a": 0.184, "b": 0.155, "c": 0.182}, "Hg": {"a": 0.175, "b": 0.195, "c": 0.151}, "As": {"a": 0.145, "b": 0.131, "c": 0.125}, "S": {"a": 0.132, "b": 0.152, "c": 0.134}}}, "structure": {"cell": {"a": 8.156, "b": 9.096, "c": 16.223}, "sites": [["Tl", "8f", 0, 0.1627, 0.0498], ["Hg", "8e", 0.25, 0.3313, 0.25], ["As", "8f", 0, 0.0768, 0.3917], ["S", "8f", 0, 0.1403, 0.2591], ["S", "16g", 0.2191, 0.0774, 0.606]], "relaxed_in": "r²SCAN+rVV10", "starting_structure": "a measured one from the Crystallography Open Database"}, "ground_state": {"method": "r²SCAN+rVV10", "program": "dft", "energy_above_hull_meV_per_atom": 1, "magnetic_order": "none"}, "notes_on_the_results": {"notes": ["The optical frequencies at Γ are without the shift of the longitudinal modes, which takes none above the highest.", "The zone's boundary is listed only where a wave doubles the cell. The softest mode there has 46% of its kinetic energy on Hg, 29% on Tl, 14% on S and 10% on As, and moves the atoms mostly along a. Hg moves furthest.", "The remaining notes are on the crystal's structure and ground state.", "Learned potentials relaxed some other structures of this formula and put them higher, and DFT didn't calculate them, so one may still be lower."]}, "run_times": {"this_property": ["r²SCAN+rVV10 single point, 92 runs: from 20 s (24 atoms, 64 k-points) to 3.4 min (48 atoms, 32 k-points) on 16 vCPUs, summing to 87 min.", "r²SCAN DFPT permittivity and Born charges with their ground state (24 atoms, 30 k-points, further k-points of its own for the field's response): 61 s on 16 vCPUs (AMD EPYC).", "phonopy, phonon spectrum and thermal properties from given force constants (24 atoms): 5 s on 4 vCPUs (AMD EPYC).", "phonopy, phonon density of states from given force constants (24 atoms): 3 s on 4 vCPUs (AMD EPYC).", "phonopy, phonon dispersion from given force constants (24 atoms): 2 s on 4 vCPUs (AMD EPYC).", "Together these used 23 vCPU-hours."]}}